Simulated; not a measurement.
{"formula": "Zn2GaPN4", "space_group": "I-4", "property": "lattice thermal conductivity", "of": {"temperature_K": 600}, "method": {"name": "the phonons' Boltzmann equation with three-phonon, four-phonon and isotope scattering, and wave-like tunnelling between branches, on forces from r²SCAN", "program": "The DFT code, phono3py 4.13 and FourPhonon 1.3, with our own scripts for the force constants", "known_error": "In our test of r²SCAN near 300 K on 44 crystals that are bonded in three dimensions, it lay typically 13% above single crystals' measured values and 50% above polycrystals', and one in ten was off by a factor of 2."}, "notes": ["The crystal is taken as perfectly ordered, and any mixing of its elements on one kind of site, as in a solid solution, would usually lower the conductivity, and greatly if their masses differ widely.", "The conductivity is a mean over directions, for the perfect lattice as it is at 0 K, whether or not that survives to this temperature.", "The force constants were fitted to the forces in 178 randomly displaced supercells, with Born charges found by perturbation theory with r²SCAN.", "The strongest bonds set the cubic forces' share, which says little of a loosely held atom.", "The carriers' medians are weighted by the heat that each mode carries, and that of the free path needn't be the product of the other two. These medians follow whichever modes still carry the heat, so more scattering can raise them.", "Branches are counted from the lowest at each wavevector.", "The phonons' mesh has 1,210 wavevectors, and a listed mode's share of the heat is that of all its equivalent wavevectors together. The modes nearest Γ also stand for the longer waves that the mesh misses, so their shares, and those of the lowest frequencies, depend on the mesh.", "Tunnelling between branches is in the conductivity, and is left out of the shares of the heat and of the medians.", "The grains' walls are taken to scatter every phonon. The values by axis within one grain have the bulk crystal's tunnelling.", "An element's sites are numbered in the order in which the structure lists them.", "Wavevectors q are in the reciprocal axes of the conventional cell.", "The remaining notes are on the crystal's structure and ground state.", "The gap in r²SCAN is typically 20 to 30% too narrow, by our tests."], "caution": "The crystal's structure or ground state is in some doubt; see the notes after the results.", "structure": {"cell": {"a": 4.471, "c": 8.479}, "sites": [["Zn", "2a", 0, 0, 0], ["Zn", "2c", 0, 0.5, 0.25], ["Ga", "2b", 0, 0, 0.5], ["P", "2d", 0, 0.5, 0.75], ["N", "8g", 0.2047, 0.7216, 0.6363]], "relaxed_in": "r²SCAN", "starting_structure": "a calculated one from the Alexandria database"}, "values": {"conductivity_W_per_m_K": 18, "conductivity_by_axis_W_per_m_K": {"a": 18, "b": 18, "c": 19}, "isotopically_pure_conductivity_W_per_m_K": 19, "conductivity_in_100_nm_grains_W_per_m_K": 8.6, "conductivity_by_axis_within_one_100_nm_grain_W_per_m_K": {"a": 8.8, "b": 8.8, "c": 8.2}, "frequency_below_which_heat_is_carried_in_100_nm_grains_cm-1": {"50%": 102, "90%": 179}, "percent_of_heat_by_the_lowest_three_branches_in_100_nm_grains": 86, "lattice_thermal_diffusivity_mm2_per_s": 5.3, "isochoric_heat_capacity_MJ_per_m3_K": 3.45, "heat_carriers": {"median_free_path_nm": 110, "median_speed_km_per_s": 4.2, "median_lifetime_ps": 24, "percent_of_heat_capacity_that_carries_half_the_heat": 0.51}, "frequency_below_which_heat_is_carried_cm-1": {"50%": 82, "90%": 137}, "percent_of_heat_by_frequency_cm-1": {"0 to 40": 14, "40 to 60": 20, "60 to 80": 15, "80 to 100": 20, "100 to 120": 14, "120 to 140": 9, "140 to 160": 3, "160 to 180": 1, "over 180": 5}, "percent_of_heat_by_branch": {"1": 35, "2": 28, "3": 30, "4": 0, "5": 2, "6": 0, "7 to 24": 4}, "modes_that_carry_the_most_heat": [{"branch": 3, "at": "q = (1/11, 0, 0)", "equivalent_wavevectors": 4, "frequency_cm-1": 49, "speed_km_per_s": 7.2, "lifetime_ps": 90, "percent_of_heat": 7.2}, {"branch": 3, "at": "q = (1/11, 0, 1/5)", "equivalent_wavevectors": 8, "frequency_cm-1": 83, "speed_km_per_s": 7.6, "lifetime_ps": 32, "percent_of_heat": 5.3}, {"branch": 2, "at": "q = (1/11, 0, 0)", "equivalent_wavevectors": 4, "frequency_cm-1": 35, "speed_km_per_s": 5.1, "lifetime_ps": 91, "percent_of_heat": 3.6}, {"branch": 3, "at": "q = (0, 0, 1/5)", "equivalent_wavevectors": 2, "frequency_cm-1": 55, "speed_km_per_s": 6.9, "lifetime_ps": 72, "percent_of_heat": 3.2}, {"branch": 3, "at": "q = (1/11, 1/11, 0)", "equivalent_wavevectors": 4, "frequency_cm-1": 74, "speed_km_per_s": 7.5, "lifetime_ps": 39, "percent_of_heat": 3.0}, {"branch": 1, "at": "q = (1/11, 0, 1/5)", "equivalent_wavevectors": 8, "frequency_cm-1": 35, "speed_km_per_s": 3.4, "lifetime_ps": 78, "percent_of_heat": 2.7}, {"branch": 2, "at": "q = (1/11, 1/11, 1/5)", "equivalent_wavevectors": 8, "frequency_cm-1": 51, "speed_km_per_s": 4.2, "lifetime_ps": 55, "percent_of_heat": 2.5}, {"branch": 3, "at": "q = (1/11, 1/11, 1/5)", "equivalent_wavevectors": 8, "frequency_cm-1": 104, "speed_km_per_s": 7.7, "lifetime_ps": 16, "percent_of_heat": 2.3}], "heat_capacity_weighted_anharmonic_linewidth_percent_of_frequency": 1.7, "cubic_forces_at_classical_thermal_displacements_percent_of_harmonic": 18, "four_phonon_percent_of_heat_carrying_phonons_scattering": 8, "tunnelling_percent_of_conductivity": 1}, "ground_state": {"method": "r²SCAN", "program": "dft", "energy_above_hull_meV_per_atom": 12, "magnetic_order": "none"}, "notes_on_the_results": {"notes": ["The conductivity would be 9% higher without four-phonon scattering, and unchanged in the relaxation-time approximation.", "Our own correction for the longest sound waves, which phono3py's mesh samples poorly, gives 16% of the conductivity.", "By the fitted force constants, the lowest optical mode at Γ is 174 cm⁻¹, moving the atoms mostly perpendicular to c, with 86% of its kinetic energy on Zn (55% on Zn2 and 31% on Zn1); and the lowest mode of the waves that double the cell, at q = (1/2, 0, 1/2), is 128 cm⁻¹, with 68% of its kinetic energy on Zn (64% on Zn2) and 22% on Ga.", "A separate calculation of its harmonic spectrum, by frozen waves, found no imaginary mode at its own wavevectors.", "The remaining notes are on the crystal's structure and ground state.", "The crystal lies 12 meV per atom above another structure of this formula, one from our own calculations in space group Pc."]}, "run_times": {"this_property": ["Drawing of randomly displaced supercells: 1 s on 4 vCPUs (AMD EPYC).", "r²SCAN single point, 182 runs: from 6 s (24 atoms, 9 k-points) to 21 s (40 atoms, 16 k-points) on 4 vCPUs (AMD EPYC), summing to 35 min.", "r²SCAN DFPT permittivity and Born charges with their ground state (8 atoms, 5×5×5 k-mesh, further k-points of its own for the field's response): 16 s on 4 vCPUs (AMD EPYC).", "phono3py and FourPhonon, phonon Boltzmann transport with three-phonon scattering and randomly sampled four-phonon processes, after a fit of force constants to given forces (8 atoms, 1,210 three-phonon q-points): 2.4 min on 16 vCPUs (AMD EPYC).", "Together these used 3.0 vCPU-hours."]}}